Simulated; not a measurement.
{"formula": "SnGe2O6", "space_group": "C2/c", "property": "band gap under pressure", "method": {"name": "r²SCAN, from cells of slightly less and more volume with the shape and atoms relaxed, at 0 K", "program": "dft", "known_error": "In our tests of r²SCAN on nine mostly stiff crystals without moments, the gap's dE/d ln V was on average 1.0 eV from the measured one and its dE/dP 7 meV per GPa, though a soft crystal's error per GPa can be many times that."}, "notes": ["The slopes leave out spin–orbit coupling, which can change them.", "The remaining notes are on the crystal's structure and ground state.", "The gap in r²SCAN is typically 20 to 30% too narrow, by our tests."], "caution": "Some of these results are doubtful; see the notes after them.", "values": {"gap_slope_with_pressure_meV_per_GPa": null, "gap_slope_with_log_volume_eV": null, "least_direct_gap_slope_with_log_volume_eV": -4.6, "hydrostatic_bulk_modulus_GPa": 76.9}, "structure": {"cell": {"a": 9.997, "b": 9.059, "c": 5.605, "beta": 109.52}, "sites": [["Sn", "4e", 0, 0.1014, 0.25], ["Ge", "8f", 0.1981, 0.4127, 0.2431], ["O", "8f", 0.1124, 0.0701, 0.6366], ["O", "8f", 0.1307, 0.4911, 0.4616], ["O", "8f", 0.1508, 0.2291, 0.2041]], "relaxed_in": "r²SCAN", "starting_structure": "a calculated one from the Alexandria database"}, "ground_state": {"method": "r²SCAN", "program": "dft", "energy_above_hull_meV_per_atom": 78, "band_gap_eV": 3.06, "band_gap_with_spin_orbit_eV": 3.06, "magnetic_order": "none"}, "notes_on_the_results": {"notes": ["With 2% less and more volume (steps of 0.02 in ln V), and the shape and atoms relaxed, the pressure changes by +1.47 and −1.61 GPa, which is a bulk modulus of 76.9 GPa. Each 1% of volume changes a by 0.41%, b by 0.24% and c by 0.35%, and the angles too.", "The r²SCAN gap changes by +38 meV when squeezed and by −69 meV when stretched. Those make no single slope. The squeezed side alone gives a dE/d ln V of −1.92 eV and the stretched side −3.45, and neither counts as a result.", "The least direct gap changes by +88 meV when squeezed and by −96 meV when stretched, so its dE/d ln V is −4.60 eV and its dE/dP is 59.8 meV per GPa.", "The remaining notes are on the crystal's structure and ground state.", "The crystal's relaxation began in space group P2_1/c with 36 atoms in the primitive cell, and ended within 0.03 Å of the higher symmetry of space group C2/c."]}, "run_times": {"this_property": ["r²SCAN relaxation in a fixed cell, 9 runs (18 atoms, 168 k-points): from 10 s (1 step) to 36 s (6 steps) on 16 vCPUs (AMD EPYC), summing to 3.1 min.", "r²SCAN single point with band energies, 3 runs (18 atoms, 36 k-points, bands at 58 k-points): 8 s each on 16 vCPUs (AMD EPYC), summing to 24 s.", "Together these used 56 vCPU-minutes."]}}